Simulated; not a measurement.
{"formula": "BiSbO4", "space_group": "C2/c", "property": "point defect", "of": {"defect": "Si on Sb's site"}, "method": {"name": "HSE06 supercell at one k-point, with the atoms held where r²SCAN left them after a search in PBEsol, and corrected for its size", "program": "VASP 6.6.1, with our DFT code for the band gap and the permittivities, and pydefect 0.10.1 for the correction", "known_error": "Only two deep acceptors' levels were checked, which were 0.06 and 0.13 eV deeper than measured; it binds localised holes less deeply than our study in r²SCAN, by up to 2 eV in the widest gaps."}, "notes": ["Charges from +3 to −1 were calculated, in a supercell of 60 atoms whose images lie 9.5 Å apart. There, at one mean-value k-point, away from Γ, VASP relaxed 19 defect structures with PBEsol, and then, with r²SCAN, the best at each charge that the defect held. A relaxation stops, often at its first step in the second functional, once it is predicted to gain under 4 meV more in the first or 8 meV in the second, and that gain is counted. One that runs out of steps may have up to 50 meV left. The size correction (after Kumagai and Oba) uses a static permittivity of 15 to 25 by axis.", "This Si has no valence electron left to give once the defect's charge is −1, so at +1 the further holes are on the host's atoms. Only the nearest neighbours are listed, so longer bonds may be left out.", "In such a compound of Bi, HSE06's gap may be too wide as well as too narrow, and the levels' depths err with it.", "The remaining notes are on the crystal's structure and ground state.", "With spin–orbit coupling a gap in r²SCAN is usually too narrow, so it needn't be nearer the real one than the gap without."], "caution": "Some of these results are doubtful; see the notes after them.", "structure": {"cell": {"a": 12.056, "b": 4.917, "c": 5.507, "beta": 104.96}, "sites": [["Bi", "4e", 0, 0.2379, 0.25], ["Sb", "4c", 0.25, 0.25, 0], ["O", "8f", 0.0963, 0.0921, 0.9614], ["O", "8f", 0.1879, 0.4599, 0.6828]], "relaxed_in": "r²SCAN", "starting_structure": "a measured one from the Crystallography Open Database"}, "values": {"host_band_gap_eV": 4.29, "stable_charges": null, "transition_levels": [{"charges": "+2/+1", "above_valence_band_eV": null, "below_conduction_band_eV": null}, {"charges": "+1/-1", "above_valence_band_eV": null, "below_conduction_band_eV": null}]}, "ground_state": {"method": "r²SCAN", "program": "our DFT code", "energy_above_hull_meV_per_atom": 0, "magnetic_order": "none"}, "notes_on_the_results": {"notes": ["VASP then ran HSE06 on six of the defect's structures and on the perfect cell, with the atoms held. Those are the states that were stable in r²SCAN or might become so, and the hybrid hasn't tested any other charge. The valence-band top is the perfect cell's highest level, moved by r²SCAN's step from its k-point to the true top, and the gap of 4.3 eV is HSE06's by our DFT code. These values leave out spin–orbit coupling, which narrows the ground state's gap by 0.19 eV.", "The study in r²SCAN has these doubts. The closed shell at a charge of +1 came out unstable beside a stable open one, from whose structure it wasn't started. So a lower form or spin of it may have been missed, and its energy and levels aren't settled. By this method a hole also traps itself in the perfect crystal, by 0.43 eV, so no more than the rest of its depth binds it to the defect. The hybrid ran only on its structures, so a level beside a charge of +1 isn't settled here either.", "As the Fermi level rises through the gap, the defect's charge seems to go from +2 to +1, then −1. (+2/+1) isn't settled, and came out 1.04 eV above the valence-band top and 3.25 eV below the conduction-band bottom. (+1/−1) isn't settled, and came out 1.19 eV above the valence-band top and 3.10 eV below the conduction-band bottom. It takes more than one electron at once (negative U), and there the charge 0 lies 0.10 eV higher.", "Counting from the valence-band top, the study from r²SCAN's energies, in the same gap, has (+2/0) at 1.05 eV; (0/−1) at 1.24 eV. That study's energy at a charge of 0 isn't plain r²SCAN's, whose self-interaction tends to spread a carrier. The trapped hole's energy is taken from its orbital, as calculated in the same structure without that carrier. Not all of that study's levels are settled.", "At a charge of −1, it has 6 O at 1.79 to 1.87 Å, where Sb had 6 O at 1.97 to 2.00 Å. At a charge of +1, it has 5 O at 1.66 to 1.91 Å, where Sb had 6 O at 1.97 to 2.00 Å (of which 1 O is now 2.69 Å away), and lies 0.4 Å off the site, and one O atom has moved 1.6 Å off its site, and two O have formed a bond of 1.47 Å. At a charge of +2, with one unpaired electron and 83% of the atoms' spin on two O, it has 5 O at 1.64 to 1.97 Å, where Sb had 6 O at 1.97 to 2.00 Å (of which 1 O is now 2.62 Å away), and lies 0.5 Å off the site, and one O atom has moved 1.6 Å off its site, and two O have formed a bond of 1.43 Å.", "At a charge of +1, HSE06 leaves a force of 1.0 eV/Å, net of any in the perfect cell, on an atom, so that state might gain up to some tenths of an eV by relaxing. With self-interaction taken out, the study in r²SCAN traps a hole 1.24 eV from the valence-band top, at a charge of 0. Methods can differ by half an eV or more on such a carrier, even on one structure.", "The remaining notes are on the crystal's structure and ground state.", "Without spin–orbit coupling, a wide gap in r²SCAN of an oxide of Bi is typically within about 10% of the measured edge of absorption."]}, "run_times": {"this_property": ["Our DFT code, r²SCAN single point (12 atoms, 60 k-points): 7 s on 4 vCPUs (AMD EPYC).", "Our DFT code, HSE06 single point with band energies (12 atoms, 48 k-points, bands at 1 k-point): 37 s on 16 vCPUs (AMD EPYC).", "Our DFT code, r²SCAN single point with band energies (12 atoms, 120 k-points, bands at 4 k-points): 11 s on 4 vCPUs (AMD EPYC).", "Our DFT code, r²SCAN DFPT Γ-point phonons, permittivity and Born charges with their ground state (12 atoms, 60 k-points, further k-points of its own for the field's response): 15 s on 16 vCPUs (AMD EPYC).", "pydefect, finite-size charge corrections, 33 runs: 2 to 3 s each on 4 vCPUs (AMD EPYC), summing to 82 s.", "Its runs, timed or not, include those on the perfect crystal, and the semilocal search for the defect's structures."]}}